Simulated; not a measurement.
{"formula": "Sr2CuSn3", "space_group": "Fmmm", "property": "Bader charges", "method": {"name": "r²SCAN, with Bader's analysis of the density", "program": "our DFT code", "known_error": "In our tests on over 100 crystals, our DFT code's and VASP's mean charges of an element differed by 0.01 e in the median, and by about 0.3 e at most, in perchlorates, where our DFT code's match a calculation with all the electrons."}, "notes": ["Sites are numbered by element in the order of the structure's list, and are given only where an element's atoms differ by 0.05 e or more.", "A Bader charge is not an oxidation state: in a salt it's usually smaller, and in an alloy it also counts how the atoms share the space.", "Our own script averages the atoms' charges, and gives any maximum of the density on a bond between two like atoms of a non-metal or metalloid to those atoms.", "Electrons between the atoms, as in an electride, count as an atom's unless the density has a maximum there.", "The values leave out spin–orbit coupling."], "structure": {"cell": {"a": 9.23, "b": 9.626, "c": 16.036}, "sites": [["Sr", "8f", 0.25, 0.25, 0.25], ["Sr", "8h", 0, 0.2408, 0], ["Cu", "8i", 0, 0, 0.3317], ["Sn", "8i", 0, 0, 0.1747], ["Sn", "16n", 0.2332, 0, 0.4125]], "relaxed_in": "r²SCAN", "starting_structure": "a calculated one from the Alexandria database"}, "values": {"mean_charges_e": {"Sr": 1.41, "Cu": -0.44, "Sn": -0.79}, "charges_of_unlike_sites_e": {"Sn1": -0.84, "Sn2": -0.77}, "mean_basin_volumes_Å3": {"Sr": 21.5, "Cu": 23.0, "Sn": 37.3}}, "ground_state": {"method": "r²SCAN", "program": "our DFT code", "energy_above_hull_meV_per_atom": 11, "magnetic_order": "none"}, "run_times": {"this_property": ["Our DFT code, r²SCAN single point with Bader charges (12 atoms, 256 k-points): 16 s on 16 vCPUs (AMD EPYC)."]}}